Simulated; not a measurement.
{"formula": "Ti4VAu3", "space_group": "P4/mmm", "property": "Mössbauer parameters", "of": {"nucleus": "197Au"}, "method": {"name": "r²SCAN", "program": "dft", "known_error": "Those of linear gold(I) were 11 to 38% too small, and those of square-planar gold(III) up to 1.9 mm/s off, most of all where the measured one is near zero. These runs use the DFT code's usual PAW data, as the ground state did."}, "notes": ["The hyperfine field rests on the calculated magnetic order, leaves out its orbital and dipolar parts, which can be as large, and isn't given as a value. It has hardly been tested at this nucleus, and may be several times off.", "Spin–orbit coupling is left out, which can move the gradients at and beside Au. In our tests it moved some heavy elements' by next to nothing, and Bi's in Bi₂Se₃ by over half.", "The gradients are those of the magnetic state, whose order, uneven filling of the orbitals or slight distortion can give a site a gradient or an asymmetry that the structure's symmetry forbids.", "The line was fitted to shifts from −1.47 to +2.45 mm/s, so one outside that range may be further off.", "The remaining notes are on the crystal's structure and ground state.", "r²SCAN can give a metal moments that are too large, or that the real one lacks, and can choose the wrong order."], "caution": "The crystal's structure or ground state is in some doubt; see the notes after the results.", "structure": {"cell": {"a": 3.039, "c": 14.34}, "sites": [["Ti", "2g", 0, 0, 0.1091], ["Ti", "2g", 0, 0, 0.369], ["V", "1c", 0.5, 0.5, 0], ["Au", "1d", 0.5, 0.5, 0.5], ["Au", "2h", 0.5, 0.5, 0.2339]], "relaxed_in": "r²SCAN", "starting_structure": "a calculated one from the Alexandria database"}, "values": {"sites": {"Au1": {"isomer_shift_mm_per_s": null, "quadrupole_splitting_mm_per_s": -2.05, "Vzz_1e21_V_per_m2": -19.4, "asymmetry": 0, "Vzz_axis": "along c", "contact_hyperfine_field_T": null}, "Au2": {"isomer_shift_mm_per_s": null, "quadrupole_splitting_mm_per_s": -2.28, "Vzz_1e21_V_per_m2": -21.5, "asymmetry": 0, "Vzz_axis": "along c", "contact_hyperfine_field_T": null}}}, "ground_state": {"method": "r²SCAN", "program": "dft", "energy_above_hull_meV_per_atom": 59, "magnetic_order": "ferrimagnetic", "kind_of_order_is_decided_in_this_method": false}, "notes_on_the_results": {"notes": ["The parameters are for atoms at rest. Velocities are for the γ ray of 77.3 keV. The splitting has the sign of eQVzz, for the ground level's tabulated quadrupole moment Q of +547 mb (Stone, IAEA, INDC(NDS)-0833, 2021). A site's number counts its element's sites in the structure's order.", "At Au1 the isomer shift comes out as +4.77 mm/s.", "At Au1 the calculation gives a contact hyperfine field of −0.2 T, counted as positive along the crystal's net spin moment.", "At Au2 the isomer shift comes out as +4.98 to +5.00 mm/s.", "At Au2 the calculation gives a contact hyperfine field of −26.4 to +30.7 T, counted as positive along the crystal's net spin moment.", "By Löwdin's projections in the DFT code, Au1's d orbitals hold 9.58 electrons, and dxy + dx²−y² − (dxz + dyz)/2 − dz² is +0.04, with z along the axis of Vzz; Au2's d orbitals hold 9.58 electrons, and dxy + dx²−y² − (dxz + dyz)/2 − dz² is +0.03, with z along the axis of Vzz. These counts move charge from anions to cations, so they compare only between sites with like neighbours, and to about 0.03 electron. A positive imbalance makes Vzz more positive, but uneven p orbitals, which aren't counted, often outweigh it.", "The isomer shift is against a source in Pt, from the density at the nucleus by a straight line that is fitted to the measured shifts of 12 sites. It misses those by nearly a fifth of their range, so the shift isn't given as a value.", "The remaining notes are on the crystal's structure and ground state.", "The magnetic order is undecided, since the lowest states are too close to rank with confidence."]}, "run_times": {"this_property": ["r²SCAN single point with electric field gradients (8 atoms, 2,888 k-points, spin-polarised): 98 s on 16 vCPUs (Intel Xeon).", "r²SCAN single point with electric field gradients on a coarser k-mesh as a check (8 atoms, 1,350 k-points, spin-polarised): 6.2 min on 4 vCPUs (Intel Xeon).", "r²SCAN single point (8 atoms, 676 k-points, spin-polarised): 2.9 min on 4 vCPUs (AMD EPYC).", "Together these used 62 vCPU-minutes."]}}